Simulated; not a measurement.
{"formula": "CuBr", "space_group": "F-43m", "property": "relaxed structure and ground state", "method": {"name": "PBE", "program": "VASP 6.6.1", "in_general": "The crystal is relaxed with density functional theory in VASP, a plane-wave PAW code, using PBE, a GGA functional, with spin. DFT starts from a learned potential's guess (PET-MAD or PET-OMat) where that lies near the starting structure, and from the starting structure too where the guess goes far. A few collinear magnetic orders are tried wherever a moment survives, and the relaxation keeps the starting symmetry unless such an order lowers it. All this is at 0 K, for perfectly ordered crystals, without zero-point energy, spin–orbit coupling, a Hubbard U or long-range dispersion forces. VASP gives the energies, forces and stresses, and our own optimiser moves the atoms and the cell, with the stress corrected for the finite cutoff."}, "values": {"volume_Å3_per_atom": 23.44, "density_g_per_cm3": 5.08, "formation_energy_eV_per_atom": -0.244, "band_gap_eV": 0.41, "least_direct_gap_eV": 0.41, "magnetic_order": "none"}, "structure": {"cell": {"a": 5.724}, "sites": [["Cu", "4a", 0, 0, 0], ["Br", "4c", 0.25, 0.25, 0.25]], "relaxed_in": "PBE", "starting_structure": "a measured one from the Crystallography Open Database", "before_relaxation": {"space_group": "F-43m", "cell": {"a": 5.695}, "sites": [["Cu", "4a", 0, 0, 0], ["Br", "4c", 0.25, 0.25, 0.25]]}}, "measured": ["Measured at an unlisted temperature: a = 5.695 Å (Hull and Keen, Physical Review B, 1994; COD 9013929). The relaxed volume is 1.5% larger."], "notes_on_the_results": {"notes": ["Relaxed CuBr: space group F-43m, 2 atoms in the primitive cell, 23.44 Å³ per atom, 5.08 g/cm³", "Neighbours: Cu has 4 Br at 2.48 Å [CuBr₄ tetrahedron]. Br has 4 Cu at 2.48 Å.", "Formation energy: −0.244 eV per atom, from fcc Cu (space group Fm-3m) and solid Br₂ (space group Cmce).", "Magnetism: no moments. No lower state came from starting with parallel or opposed spins.", "Band gap (PBE): 0.41 eV, direct, at Γ."]}, "run_times": {"this_calculation": ["VASP, PBE single point, 5 runs: from 5 s (2 atoms, 432 k-points) to 13 s (4 atoms, 108 k-points, spin-polarised, light settings) on 16 vCPUs, summing to 36 s.", "The learned potential PET-OMat, finite-difference Hessian to precondition DFT's relaxation (2 atoms): 9 s on 4 vCPUs (AMD EPYC).", "VASP, PBE relaxation (2 atoms, 6×6×6 k-mesh, 3 steps): 11 s on 16 vCPUs (AMD EPYC).", "VASP, PBE single point with band energies (2 atoms, 432 k-points, bands at 98 k-points): 8 s on 16 vCPUs (AMD EPYC).", "Together these used 15 vCPU-minutes."]}}